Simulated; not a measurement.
{"formula": "Ba2NdBiO6", "space_group": "C2/m", "property": "surface energy and band edges", "of": {"face": "(0 0 1)", "termination": "half a plane of Bi, with 2 O at 1.00 Å beneath it as cut"}, "method": {"name": "r²SCAN on a slab, with HSE06 for the band edges that are marked so", "program": "our DFT code", "known_error": "In our tests on ten faces, ionisation energies were on average 0.4 eV off in HSE06 and 0.8 in r²SCAN, and up to 1.1 and 1.7 too low (MgO), and seven faces' affinities 0.3 and 0.4 eV off on average, and up to 0.9 and 1.2; the surface energy is untested."}, "notes": ["The band edges are the crystal's own, and leave out the face's states in the gap.", "The cut leaves half of one plane on each side, and a face that ends in a whole plane can have very different values.", "The cut breaks 12.2 Ba–O (2.82 Å) and 9.1 Bi–O (2.11 Å) bonds per nm², for the two new faces together.", "The band edges leave out the 4f levels of Nd, which may really lie in the gap and set the ionisation energy or the affinity.", "The slab is bare and stoichiometric. A learned potential (PET-OMat) chose its cut and starting positions, from which r²SCAN relaxed it, with its middle held. A reconstruction may have been missed.", "The remaining notes are on the crystal's structure and ground state.", "Nd is calculated as trivalent, with its 4f electrons held in the core, so their moment and levels are left out. Its PAW file is pslibrary's, regenerated with an added f projector that was set by agreement with VASP.", "The gap in r²SCAN is usually too narrow, but the 4f levels that are left out, above all Pr's and Tb's, can really lie inside a wide gap, and make the real one narrower still.", "The ground state's values with spin–orbit coupling are our DFT code's without it, plus the changes that VASP finds in r²SCAN, since our DFT code can't add it with our PAW files that hold 4f electrons in the core."], "caution": "Some of these results are doubtful; see the notes after them.", "structure": {"cell": {"a": 10.659, "b": 6.169, "c": 6.222, "beta": 125.24}, "sites": [["Ba", "4i", 0.2481, 0, 0.7413], ["Nd", "2a", 0, 0, 0], ["Bi", "2d", 0, 0.5, 0.5], ["O", "4i", 0.2638, 0, 0.1918], ["O", "8j", 0.0395, 0.2604, 0.3042]], "relaxed_in": "r²SCAN", "starting_structure": "a calculated one from the Materials Project", "slab": {"atoms": 80, "thickness_A": 20.3, "surface_cell": {"a": 6.16, "b": 10.68, "gamma": 90.1}}}, "values": {"surface_energy_J_per_m2": 1.1, "ionisation_energy_eV": 4.53, "electron_affinity_eV": 1.98, "ionisation_energy_hse06_eV": 5.18, "electron_affinity_hse06_eV": 1.65, "gap_at_face_eV": 1.83, "filled_surface_states_above_valence_top_eV": 0.72, "tensile_surface_stress_averaged_over_directions_N_per_m": 0.5, "outer_atoms_move_out_from_slab_middle_A": {"Bi": -0.11}}, "ground_state": {"method": "r²SCAN", "program": "our DFT code", "energy_above_hull_meV_per_atom": 0, "magnetic_order_without_4f_moments": "none"}, "notes_on_the_results": {"notes": ["Relaxing forms new O–O bonds of 1.47 Å.", "The values leave out spin–orbit coupling, which takes the crystal's gap from 2.55 to 2.56 eV, and can move both band edges.", "Another cut of this face, which the learned potential puts about as low or lower, wasn't calculated to the end or failed a check."]}, "run_times": {"this_property": ["The learned potential PET-OMat, first guess at the structure, which DFT may not use (10 atoms): 8 s on 4 vCPUs (AMD EPYC).", "The learned potential PET-OMat, screening and relaxations of candidate slabs, 3 runs (at most 128 atoms): from 99 s (1 face) to 8.0 min (12 faces) on 16 vCPUs (AMD EPYC), summing to 11 min.", "Our DFT code, r²SCAN single point, 18 runs: from 10 s (20 atoms, 54 k-points) to 10 min (100 atoms, 49 k-points, cell with vacuum) on 16 vCPUs (AMD EPYC), summing to 21 min.", "Our DFT code, r²SCAN single point, 6 runs: from 10 s (10 atoms, 80 k-points) to 22 s (30 atoms, 4 k-points, cell with vacuum) on 4 vCPUs (AMD EPYC), summing to 98 s.", "Our DFT code, r²SCAN relaxation in a fixed cell, 8 runs (cell with vacuum): from 20 s (30 atoms, 9 k-points, 6 steps) to 88 s (60 atoms, 6 k-points, 14 steps) on 16 vCPUs (AMD EPYC), summing to 6.4 min.", "Our DFT code, r²SCAN single point with band energies, 4 runs (cell with vacuum): from 53 s (50 atoms, 16 k-points, bands at 16 k-points) to 85 s (80 atoms, 8 k-points, bands at 17 k-points) on 16 vCPUs (AMD EPYC), summing to 4.7 min.", "Our DFT code, r²SCAN single point with band energies, 2 runs (10 atoms, bands at 1 k-point): 9 s (60 k-points) and 9 s (48 k-points) on 4 vCPUs (AMD EPYC).", "Our DFT code, HSE06 single point with band energies (10 atoms, 60 k-points, bands at 5 k-points): 79 s on 16 vCPUs (AMD EPYC).", "Our DFT code, HSE06 single point, 3 runs (4 k-points, cell with vacuum): from 5.4 min (30 atoms) to 1.8 h (60 atoms) on 16 vCPUs (AMD EPYC), summing to 2.0 h.", "Together these used 44 vCPU-hours.", "These runs were for 6 cuts of its faces together."]}}